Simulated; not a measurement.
{"material": "amorphous Al₆₃Si₃₁Ca₆ oxynitride with 49% N", "family": "silicate glasses and oxynitrides", "design": {"base": "Al", "second": "Ca", "second_percent": 6, "third": "Si", "third_percent": 31, "fourth": null, "fourth_percent": 0, "nitrogen": 49}, "nominal_atomic_percent": {"Al": 27.33, "Ca": 2.6, "N": 27.74, "O": 28.88, "Si": 13.45}, "method": "One cell of this glass, which learned potentials quenched from the melt and DFT then relaxed. One cell's values scatter about the glass's. Springs kept the hot anions from pairing. So fast a quench leaves more disorder than a real glass has, and the composition may really crystallise or unmix. VASP then calculated the cells in r²SCAN+rVV10 at one k-point, without spin. A cell counts as relaxed if no force is over 0.15 eV/Å. A learned potential proposes how the ions follow a strain or a field, and directions in which it slides are pinned. That can leave one cell's modulus a fifth too high. The moduli are Voigt's averages, an upper bound. Neighbours are counted within 1.32 times the cation's usual distance to its three nearest anions, and their means are over the cations. The mean bond length averages each kind of bond's median. The formation energy is from the elements' crystals and molecules, whose runs had their own cutoff and k-meshes, with no correction. The electrons' responses are plain r²SCAN's. The spectrum is of independent electrons on a finer mesh, with the empty bands raised by HSE06's shift. Tauc's line is fitted where α is 30,000 to 200,000 per cm, and no gap is given where it ends well below the cells' lowest transitions. The index is at 633 nm, from ε∞ in a finite field, with that spectrum's dispersion.", "check_against_measurements": {"summary": "Against measurements on dense films and bulk glasses of oxides and oxynitrides, this method's mean error, and its root-mean-square error in a change, were: density 1% low and 5% (45 cases); Young's modulus 18% low and 21% (29 cases); index 1% high and 3% (34 cases); dielectric constant κ 3% low and 37% (76 cases); Tauc gap 13% low and 23% (31 cases, and 1 with no value). Over amorphous materials of all sorts, they were 1% high and 2% for 50 bond lengths, and 1% high and 13% for 53 coordination numbers. No formation energy or thermal conductivity was compared.", "properties": {"density": {"bar": "met", "least_change_taken_as_resolved": "12%"}, "Young's modulus": {"bar": "missed, with an error in a change of 21% (23% among films), against a bar of 11% and 64% for predicting no change", "least_change_taken_as_resolved": "26%"}, "refractive index": {"bar": "missed, with an error in a change of 4.1% among films, against a bar of 3.5% and 19% for predicting no change", "least_change_taken_as_resolved": "7%"}, "dielectric constant κ": {"bar": "missed, with an error in a change of 37% (45% among films), against a bar of 15% and 90% for predicting no change", "least_change_taken_as_resolved": "57%"}, "Tauc gap": {"bar": "missed, with an error in a change of 23%, against a bar of 9% and 39% for predicting no change", "least_change_taken_as_resolved": "26%"}, "mean bond length": {"bar": "missed, with an error in a change of 2.7% among films, against a bar of 2% and 22% for predicting no change", "least_change_taken_as_resolved": "4%"}, "mean coordination number": {"bar": "missed, with an error in a change of 13% (15% among films), against a bar of 10% and 69% for predicting no change", "least_change_taken_as_resolved": "17%"}}}, "atoms_in_the_cell": {"Al": 28, "Ca": 2, "N": 28, "O": 30, "Si": 14}, "density_g_per_cm3": 2.997, "youngs_modulus_gpa": 166.991, "mean_coordination": 4.182, "mean_bond_length_angstrom": 1.837, "formation_energy_ev_per_atom": -2.158, "bulk_modulus_gpa": 125.859, "shear_modulus_gpa": 65.289, "failures": [], "structure_from_the_learned_potential": {"cubic_cell_side_angstrom": 10.519, "positions_angstrom": {"Al": [[0.849, 4.324, 2.535], [5.242, 5.237, 5.034], [0.478, 7.279, 7.526], [5.143, 4.309, 10.206], [9.242, 9.139, 5.659], [3.855, 3.153, 6.729], [3.314, 6.805, 3.352], [7.482, 6.515, 5.127], [4.431, 1.831, 4.549], [5.69, 2.62, 1.768], [8.442, 7.08, 0.03], [0.309, 9.904, 8.164], [2.727, 1.581, 2.165], [6.741, 4.67, 7.818], [10.318, 0.048, 3.211], [8.284, 9.481, 8.422], [1.285, 2.614, 7.542], [3.686, 1.752, 9.56], [9.765, 4.582, 8.875], [6.41, 2.568, 5.915], [2.379, 5.73, 9.088], [1.69, 8.637, 4.926], [5.986, 7.276, 8.948], [8.499, 8.064, 2.9], [6.987, 10.118, 4.842], [3.896, 7.778, 6.604], [6.685, 1.324, 9.864], [1.436, 3.181, 4.909]], "Ca": [[8.222, 4.011, 0.892], [5.366, 8.978, 1.451]], "N": [[8.037, 2.437, 9.803], [6.394, 5.834, 3.788], [8.078, 2.983, 5.163], [3.748, 6.398, 5.109], [8.889, 9.836, 2.393], [3.922, 0.277, 8.331], [2.277, 4.133, 6.285], [9.094, 5.635, 5.438], [1.078, 6.925, 5.718], [4.481, 6.687, 1.853], [2.476, 8.384, 3.295], [7.376, 7.126, 1.577], [8.412, 0.251, 5.975], [8.494, 4.255, 7.654], [3.405, 4.811, 10.317], [7.394, 2.075, 2.432], [7.807, 8.328, 4.77], [6.044, 5.528, 9.235], [9.706, 8.607, 7.319], [0.243, 2.882, 9.076], [3.032, 6.521, 7.618], [2.865, 9.232, 6.197], [4.956, 3.47, 5.168], [10.444, 2.806, 6.168], [9.51, 0.112, 9.105], [3.047, 1.597, 5.766], [9.798, 1.602, 3.902], [5.203, 2.372, 10.437]], "O": [[3.641, 10.453, 1.735], [2.387, 1.98, 0.379], [10.299, 1.713, 0.691], [9.44, 3.972, 2.738], [1.479, 0.333, 2.718], [1.822, 2.885, 3.138], [8.987, 5.501, 10.108], [4.348, 2.1, 2.796], [5.955, 4.46, 1.422], [0.176, 9.53, 4.68], [5.772, 3.126, 7.512], [0.621, 5.719, 8.46], [6.402, 10.161, 3.165], [5.831, 0.946, 5.323], [2.285, 5.596, 2.389], [5.031, 8.594, 9.77], [6.619, 10.446, 8.576], [9.976, 7.096, 3.355], [7.632, 7.971, 9.183], [2.976, 2.789, 8.313], [1.373, 0.663, 7.522], [9.995, 7.841, 0.271], [0.793, 4.172, 0.81], [2.077, 6.849, 0.062], [1.201, 8.469, 8.838], [0.769, 4.835, 4.223], [6.366, 5.77, 6.388], [5.386, 8.391, 7.412], [6.793, 0.128, 0.692], [1.609, 9.273, 0.75]], "Si": [[3.161, 5.906, 1.019], [0.981, 8.091, 10.433], [9.087, 4.092, 6.137], [2.902, 0.257, 6.864], [2.354, 9.565, 2.151], [9.267, 1.624, 5.507], [10.423, 6.182, 4.607], [5.145, 9.663, 8.523], [8.645, 2.738, 3.422], [0.924, 2.738, 0.135], [9.468, 1.657, 9.716], [6.118, 6.075, 2.174], [2.455, 5.809, 6.169], [7.534, 0.311, 2.138]]}}, "structure_relaxed_by_dft": {"cubic_cell_side_angstrom": 10.52, "positions_angstrom": {"Al": [[0.847, 4.325, 2.54], [5.248, 5.235, 5.039], [0.474, 7.285, 7.518], [5.142, 4.305, 10.206], [9.232, 9.145, 5.666], [3.85, 3.156, 6.723], [3.323, 6.805, 3.345], [7.485, 6.514, 5.133], [4.423, 1.829, 4.545], [5.692, 2.611, 1.767], [8.447, 7.067, 0.029], [0.307, 9.907, 8.166], [2.722, 1.586, 2.162], [6.753, 4.674, 7.828], [10.318, 0.05, 3.206], [8.294, 9.467, 8.455], [1.276, 2.61, 7.545], [3.687, 1.754, 9.555], [9.779, 4.583, 8.879], [6.403, 2.569, 5.92], [2.379, 5.735, 9.075], [1.686, 8.646, 4.924], [5.987, 7.274, 8.944], [8.492, 8.066, 2.901], [6.97, 10.115, 4.857], [3.915, 7.783, 6.595], [6.687, 1.325, 9.875], [1.435, 3.183, 4.91]], "Ca": [[8.207, 4.035, 0.902], [5.365, 8.975, 1.453]], "N": [[8.042, 2.44, 9.835], [6.398, 5.835, 3.793], [8.072, 2.985, 5.158], [3.762, 6.408, 5.106], [8.886, 9.835, 2.389], [3.926, 0.278, 8.326], [2.274, 4.142, 6.288], [9.094, 5.63, 5.436], [1.076, 6.929, 5.713], [4.483, 6.681, 1.844], [2.484, 8.387, 3.298], [7.383, 7.116, 1.578], [8.403, 0.255, 5.958], [8.503, 4.248, 7.661], [3.408, 4.818, 10.305], [7.392, 2.069, 2.432], [7.797, 8.33, 4.774], [6.067, 5.526, 9.257], [9.699, 8.609, 7.328], [0.24, 2.887, 9.083], [3.045, 6.532, 7.612], [2.876, 9.235, 6.188], [4.95, 3.467, 5.163], [10.449, 2.802, 6.168], [9.516, 0.111, 9.12], [3.033, 1.596, 5.753], [9.797, 1.607, 3.893], [5.204, 2.373, 10.438]], "O": [[3.645, 10.451, 1.721], [2.395, 1.988, 0.376], [10.319, 1.71, 0.703], [9.442, 3.976, 2.732], [1.487, 0.334, 2.729], [1.824, 2.886, 3.143], [9.012, 5.492, 10.122], [4.342, 2.1, 2.79], [5.939, 4.455, 1.432], [0.165, 9.531, 4.682], [5.765, 3.14, 7.512], [0.624, 5.725, 8.446], [6.4, 10.141, 3.171], [5.823, 0.948, 5.326], [2.281, 5.601, 2.386], [5.033, 8.588, 9.769], [6.63, 10.443, 8.596], [9.964, 7.092, 3.351], [7.634, 7.958, 9.189], [2.975, 2.771, 8.296], [1.372, 0.662, 7.527], [9.991, 7.843, 0.257], [0.796, 4.18, 0.816], [2.066, 6.853, 0.057], [1.208, 8.475, 8.83], [0.769, 4.837, 4.226], [6.374, 5.761, 6.391], [5.406, 8.399, 7.405], [6.771, 0.13, 0.702], [1.598, 9.28, 0.756]], "Si": [[3.155, 5.908, 1.009], [0.978, 8.1, 10.425], [9.087, 4.088, 6.141], [2.903, 0.26, 6.858], [2.357, 9.566, 2.151], [9.264, 1.627, 5.499], [10.421, 6.181, 4.607], [5.15, 9.667, 8.525], [8.644, 2.738, 3.415], [0.931, 2.75, 0.134], [9.467, 1.651, 9.739], [6.119, 6.071, 2.177], [2.468, 5.814, 6.162], [7.529, 0.307, 2.146]]}}, "run_times": ["melt and quench on the learned potential PET-MAD-S 1.6 (with VASP's single points, to correct its pressure), 6 runs (99 to 102 atoms): 6,144 to 6,447 s each on 4 vCPUs (AMD EPYC).", "r²SCAN+rVV10 relaxation in VASP, 6 runs (99 to 102 atoms): 198 to 460 s each on 16 vCPUs (AMD EPYC).", "r²SCAN response to a field in VASP, 4 runs (99 to 102 atoms): 725 to 1,109 s each on 16 vCPUs (AMD EPYC).", "r²SCAN+rVV10 force constants in VASP, 4 runs (99 to 102 atoms): 398 to 531 s each on 16 vCPUs (AMD EPYC).", "r²SCAN+rVV10 elastic constants in VASP, 6 runs (99 to 102 atoms): 427 to 1,026 s each on 16 vCPUs (AMD EPYC, Intel Xeon).", "HSE06 levels in VASP, 4 runs (99 to 102 atoms): 128 to 185 s each on 16 vCPUs (AMD EPYC, Intel Xeon).", "r²SCAN optical spectrum in VASP, 4 runs (99 to 102 atoms): 364 to 415 s each on 16 vCPUs (AMD EPYC)."]}